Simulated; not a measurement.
{"formula": "BaPtCuGa5", "space_group": "Imm2", "property": "orbital make-up of the electronic states", "method": {"name": "r²SCAN, with Löwdin's projections of the states", "program": "our DFT code", "known_error": "In our tests on 61 crystals, our DFT code and VASP agreed within 0.05 eV on a centre and 1 point on a share nine times in ten, but another choice of orbitals often changes a share by 10 to 60% of itself, and typically moves a centre by 0.1 eV, or by 0.3 for an early metal's d and 0.7 for a metal's p."}, "notes": ["Our DFT code projects the states on free atoms' orbitals, made orthogonal by Löwdin's method, and our own script averages over energy, so counts and shares are approximate.", "A shell's centre is the mean energy of the middle 80% of its filled states, over all its element's atoms, and its marks are the means around their 10% and 90% points. Its count includes its share of the bonds, so a formally empty shell has one too.", "Energies are from the Fermi level, and states are counted down to −12 eV, or −17 for Ba 5p, Ga 4s and Ga 4p. A shell may have gaps between its marks, so its centre is a mean and needn't be a level. Weight in a distant band can pull a mark far out, and the centre too.", "Densities of states are of both spins, and are converged to about 5%, except beside narrow peaks and in dips. Those at the Fermi level are averaged over about 0.1 eV, so beside a steep edge they take in its tail.", "The rest of the states lies in shells that aren't named, such as most elements' outer s, or in no orbital, as between the atoms. Most metals' empty p shells aren't projected on, so their neighbours' counts and shares take in part of that weight.", "The empty d shell of Ba is projected on for the shares, and not for the counts.", "The d shell of Ba is wide enough to take in part of the neighbours' states, so its weight at the Fermi level can be too high.", "These states are calculated without spin–orbit coupling, which would split Ba 5p and Pt 5d."], "values": {"filled_shells": {"Ba 5p": {"electrons_per_atom": 5.9, "centre_eV": -13.53, "lower_mark_eV": -13.7, "upper_mark_eV": -12.1}, "Pt 5d": {"electrons_per_atom": 9.0, "centre_eV": -4.08, "lower_mark_eV": -5.9, "upper_mark_eV": -2.1}, "Cu 3d": {"electrons_per_atom": 9.7, "centre_eV": -3.8, "lower_mark_eV": -4.6, "upper_mark_eV": -2.9}, "Ga 4s": {"electrons_per_atom": 1.2, "centre_eV": -6.34, "lower_mark_eV": -9.8, "upper_mark_eV": -1.8}, "Ga 4p": {"electrons_per_atom": 2.2, "centre_eV": -3.63, "lower_mark_eV": -8.8, "upper_mark_eV": -0.7}}, "states_at_the_fermi_level_per_eV_per_atom": 0.34, "mean_states_per_eV_per_atom_in_ranges_from_the_fermi_level": {"−1.5 to 0 eV": 0.37, "−0.3 to 0 eV": 0.29, "0 to 0.3 eV": 0.36, "0 to 1.5 eV": 0.29}, "shares_at_the_fermi_level_percent": {"Ga 4p": 52, "Ga 4s": 15, "Ba 5d": 12, "Pt 5d": 9, "Cu 3d": 5, "the rest": 7}, "states_at_the_fermi_level_per_eV_per_atom_of_its_element": {"Ba 5d": 0.33, "Pt 5d": 0.25, "Cu 3d": 0.13, "Ga 4s": 0.082, "Ga 4p": 0.28}}, "structure": {"cell": {"a": 4.223, "b": 7.167, "c": 10.201}, "sites": [["Ba", "2a", 0, 0, 0], ["Pt", "2b", 0, 0.5, 0.2241], ["Cu", "2b", 0, 0.5, 0.7592], ["Ga", "2b", 0, 0.5, 0.9868], ["Ga", "4d", 0, 0.1883, 0.3454], ["Ga", "4d", 0, 0.192, 0.6544]], "relaxed_in": "r²SCAN", "starting_structure": "a calculated one from the Open Quantum Materials Database"}, "ground_state": {"method": "r²SCAN", "program": "our DFT code", "energy_above_hull_meV_per_atom": 42, "magnetic_order": "none"}, "notes_on_the_results": {"notes": ["Within 1.5 eV of the Fermi level the density of states, per eV and atom and averaged over about 0.1 eV, is highest (0.54) at −1.35 eV. Within 1.5 eV of the Fermi level it is lowest (0.15) at +1.40 eV."]}, "run_times": {"this_property": ["Our DFT code, r²SCAN single point with density of states, 2 runs (8 atoms, 10×10×10 k-mesh, 18×18×18 k-mesh for the density of states): 93 s to 1.7 min each on 16 vCPUs (AMD EPYC).", "Of these, the runs added for the analysis of the shells (methods run: r²SCAN) used 25 vCPU-minutes.", "Of these, the runs added for the analysis of the Fermi level (methods run: r²SCAN) used 28 vCPU-minutes.", "A calculation may also rest on runs that weren't added for it."]}}